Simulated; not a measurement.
{"formula": "Nb2MoRh", "space_group": "P4/mmm", "property": "relaxed structure and formation energy", "method": {"name": "r²SCAN", "program": "dft", "known_error": "On alloys and other crystals with few anions or none in our tests, it missed measured formation enthalpies by 0.05 eV per atom and volumes by 1.5% on average. Its competing phases and elements may have used any of our builds. Put on one zero, their energies agreed within 0.13 meV per atom in nine of ten, but about one magnetic run in fifty ended in another state."}, "notes": ["A learned potential took the relaxation's first steps, and DFT finished it. No distortion of lower symmetry was looked for, except any that an order of spins or orbitals brings, so the crystal may be unstable against one.", "The hull is built from a list of measured and predicted phases of these elements, in the same method. Most of those were relaxed by a learned potential and then loosely by DFT, which in a few left the potential's cell as it was.", "In our tests the cohesive energies of 22 transition metals missed by 0.4 eV per atom on average, and a compound carries its elements' errors in proportion.", "The states at the Fermi level are averaged over about 0.1 eV.", "The formation energy is relative to bcc Nb, bcc Mo and fcc Rh.", "Our list of phases has no other structure of this formula, so none was compared."], "values": {"formation_energy_eV_per_atom": -0.277, "energy_above_hull_meV_per_atom": 25, "cohesive_energy_eV_per_atom": 6.26, "band_gap_eV": 0.0, "states_at_fermi_level_per_eV_per_atom": 0.78, "unenhanced_sommerfeld_coefficient_mJ_per_K2_per_mol_of_atoms": 1.83, "density_g_per_cm3": 9.78, "volume_Å3_per_atom": 16.32, "magnetic_order": "none", "dimensions_of_bonding": 3, "is_polar": false, "nearest_neighbours_Å": {"Nb–Mo": 2.75, "Nb–Rh": 2.79}, "neighbours": {"Nb": "4 Mo at 2.75 Å, 4 Rh at 2.79 Å and 6 Nb (1 at 3.08 and 5 at 3.22 Å)", "Mo": "8 Nb at 2.75 Å, 2 Rh at 3.15 Å and 4 Mo at 3.22 Å", "Rh": "8 Nb at 2.79 Å, 2 Mo at 3.15 Å and 4 Rh at 3.22 Å"}, "lowest_mixture_of_other_formulas": [{"formula": "Nb6Mo5Rh", "space_group": "Immm", "share_of_atoms": 0.6, "formation_energy_eV_per_atom": -0.202, "structure_is_from": "Alexandria"}, {"formula": "Nb2Rh", "space_group": "P4_2/mnm", "share_of_atoms": 0.24, "formation_energy_eV_per_atom": -0.365, "structure_is_from": "Alexandria"}, {"formula": "NbRh3", "space_group": "P6_3/mmc", "share_of_atoms": 0.16, "formation_energy_eV_per_atom": -0.582, "structure_is_from": "the Materials Project"}], "energy_above_that_mixture_meV_per_atom": 25}, "structure": {"cell": {"a": 3.217, "c": 6.308}, "sites": [["Nb", "2g", 0, 0, 0.2444], ["Mo", "1c", 0.5, 0.5, 0], ["Rh", "1d", 0.5, 0.5, 0.5]], "relaxed_in": "r²SCAN", "before_relaxation": {"source": "a calculated one from the Alexandria database", "space_group": "P4/mmm", "cell": {"a": 3.239, "c": 6.348}, "sites": [["Nb", "2g", 0, 0, 0.2439], ["Mo", "1c", 0.5, 0.5, 0], ["Rh", "1d", 0.5, 0.5, 0.5]]}}, "notes_on_the_results": {"notes": ["No lower state came from starting with parallel or opposed spins."]}, "run_times": {"relaxation_and_ground_state": ["The learned potential PET-MAD, first guess at the structure, which DFT may not use (4 atoms): 10 s on 4 vCPUs (AMD EPYC).", "r²SCAN single point, 10 runs: from 5 s (4 atoms, 486 k-points, light settings) to 16 s (8 atoms, 256 k-points, spin-polarised, light settings) on 4 vCPUs (AMD EPYC), summing to 92 s.", "r²SCAN relaxation (4 atoms, 512 k-points, 5 steps): 11 s on 4 vCPUs (AMD EPYC).", "r²SCAN relaxation (4 atoms, 3,150 k-points, 4 steps): 7 s on 16 vCPUs (AMD EPYC).", "r²SCAN single point with band energies (4 atoms, 648 k-points, bands at 306 k-points): 11 s on 4 vCPUs (AMD EPYC).", "Together these used 10 vCPU-minutes."]}}